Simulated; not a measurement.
{"formula": "Zr2RuPdBi2", "space_group": "I-42d", "property": "band gap under pressure", "method": {"name": "r²SCAN, from cells of slightly less and more volume with the shape and atoms relaxed, at 0 K", "program": "dft", "known_error": "In our tests of r²SCAN on nine mostly stiff crystals without moments, the gap's dE/d ln V was on average 1.0 eV from the measured one and its dE/dP 7 meV per GPa, though a soft crystal's error per GPa can be many times that."}, "notes": ["The slopes leave out spin–orbit coupling, which can change them."], "caution": "Some of these results are doubtful; see the notes after them.", "values": {"gap_slope_with_pressure_meV_per_GPa": 7.5, "gap_slope_with_log_volume_eV": -0.95, "least_direct_gap_slope_with_log_volume_eV": -0.93, "hydrostatic_bulk_modulus_GPa": 126}, "structure": {"cell": {"a": 6.45, "c": 12.856}, "sites": [["Zr", "8d", 0.2405, 0.25, 0.125], ["Ru", "4a", 0, 0, 0], ["Pd", "4b", 0, 0, 0.5], ["Bi", "8d", 0.7521, 0.25, 0.125]], "relaxed_in": "r²SCAN", "starting_structure": "a calculated one from the Open Quantum Materials Database"}, "ground_state": {"method": "r²SCAN", "program": "dft", "energy_above_hull_meV_per_atom": 0, "band_gap_eV": 0.82, "band_gap_with_spin_orbit_eV": 0.76, "magnetic_order": "none"}, "notes_on_the_results": {"notes": ["With 2% less and more volume (steps of 0.02 in ln V), and the shape and atoms relaxed, the pressure changes by +2.63 and −2.40 GPa, which is a bulk modulus of 126 GPa. Each 1% of volume changes a by 0.34% and c by 0.32%.", "The r²SCAN gap changes by +18 meV when squeezed and by −20 meV when stretched, so dE/d ln V is −0.95 eV and dE/dP is 7.5 meV per GPa.", "The least direct gap changes by +18 meV when squeezed and by −19 meV when stretched, so its dE/d ln V is −0.93 eV and its dE/dP is 7.4 meV per GPa.", "A slope of under 1 eV in the volume is within the method's error, so even its sign is unsure.", "The remaining notes are on the crystal's structure and ground state.", "Spin–orbit coupling narrows the gap in r²SCAN little, if at all. In our tests on such compounds of Pb, Bi or Po, that gap was typically 20 to 30% narrower than HSE06's, which may itself be too wide."]}, "run_times": {"this_property": ["r²SCAN relaxation in a fixed cell, 5 runs (12 atoms, 147 k-points): from 10 s (1 step) to 22 s (4 steps) on 16 vCPUs (AMD EPYC), summing to 73 s.", "r²SCAN single point with band energies, 3 runs (12 atoms, bands at 33 k-points): from 27 s (75 k-points) to 34 s (5×5×5 k-mesh) on 4 vCPUs (AMD EPYC), summing to 89 s.", "Together these used 25 vCPU-minutes."]}}